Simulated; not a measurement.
{"formula": "Na3Gd(PO4)2", "space_group": "P-1", "property": "electric field gradients and quadrupole couplings", "method": {"name": "r²SCAN", "program": "dft", "known_error": "In our tests on 74 crystals, none a known magnet or with a U, 83 quadrupole couplings lay typically 10% from the measured ones, but small ones can be far off, and in four salts with nearly degenerate d orbitals Fe's Mössbauer splittings were mostly 1.6 to 3 times too large."}, "notes": ["The gradients are for atoms at rest. Vzz is the tensor's principal value of largest size. A coupling is the size of eQVzz/h, for the isotope's tabulated quadrupole moment Q (Stone, IAEA, INDC(NDS)-0833, 2021). A site's number counts its element's sites in the structure's order.", "Spin–orbit coupling is left out, which can move the gradients at and beside Gd. In our tests it moved some heavy elements' by next to nothing, and Bi's in Bi₂Se₃ by over half.", "The gradient at Gd is less sure than the known error says: in our tests on three metals, Gd's was 0.4 to 1.6 times the measured one.", "The gradients are those of the magnetic state, whose order, uneven filling of the orbitals or slight distortion can give a site a gradient or an asymmetry that the structure's symmetry forbids. Where it makes a site's atoms differ, the largest is given. An NQR line leaves out the hyperfine field of that order, which would split it.", "The remaining notes are on the crystal's structure and ground state.", "The gap in r²SCAN is typically 20 to 30% too narrow, by our tests.", "r²SCAN can choose the wrong magnetic order, or give one to a crystal that really has none."], "caution": "Some of these results are doubtful; see the notes after them.", "values": {"sites": {"Na1": {"Vzz_1e21_V_per_m2": -1.54, "asymmetry": 0.94, "Vzz_axis": "at 12° to its shortest bond (to O)", "isotope": "23Na", "quadrupole_coupling_size_MHz": 3.87, "highest_NQR_line_MHz": 2.2}, "Na2": {"Vzz_1e21_V_per_m2": -1.08, "asymmetry": 0.63, "Vzz_axis": "at 25° to its shortest bond (to O)", "isotope": "23Na", "quadrupole_coupling_size_MHz": 2.72, "highest_NQR_line_MHz": 1.45}, "Na3": {"Vzz_1e21_V_per_m2": 0.81, "asymmetry": 0.47, "Vzz_axis": "at 58° to its shortest bond (to O)", "isotope": "23Na", "quadrupole_coupling_size_MHz": 2.03, "highest_NQR_line_MHz": 1.05}, "Gd": {"Vzz_1e21_V_per_m2": -10.6, "asymmetry": 0.88, "isotope": "155Gd", "quadrupole_coupling_size_MHz": 326, "highest_NQR_line_MHz": 183}, "P1": {"Vzz_1e21_V_per_m2": 0.52, "asymmetry": 0.73}, "P2": {"Vzz_1e21_V_per_m2": -1.51, "asymmetry": 0.53}, "O1": {"Vzz_1e21_V_per_m2": 7.89, "asymmetry": 0.2, "isotope": "17O", "quadrupole_coupling_size_MHz": 4.88, "highest_NQR_line_MHz": 1.45}, "O2": {"Vzz_1e21_V_per_m2": 8.83, "asymmetry": 0.23, "isotope": "17O", "quadrupole_coupling_size_MHz": 5.46, "highest_NQR_line_MHz": 1.62}, "O3": {"Vzz_1e21_V_per_m2": 7.88, "asymmetry": 0.11, "isotope": "17O", "quadrupole_coupling_size_MHz": 4.88, "highest_NQR_line_MHz": 1.46}, "O4": {"Vzz_1e21_V_per_m2": 7.3, "asymmetry": 0.17, "isotope": "17O", "quadrupole_coupling_size_MHz": 4.52, "highest_NQR_line_MHz": 1.35}, "O5": {"Vzz_1e21_V_per_m2": 7.54, "asymmetry": 0.48, "isotope": "17O", "quadrupole_coupling_size_MHz": 4.67, "highest_NQR_line_MHz": 1.34}, "O6": {"Vzz_1e21_V_per_m2": 8.48, "asymmetry": 0.14, "isotope": "17O", "quadrupole_coupling_size_MHz": 5.25, "highest_NQR_line_MHz": 1.57}, "O7": {"Vzz_1e21_V_per_m2": 8.44, "asymmetry": 0.11, "isotope": "17O", "quadrupole_coupling_size_MHz": 5.22, "highest_NQR_line_MHz": 1.56}, "O8": {"Vzz_1e21_V_per_m2": 7.09, "asymmetry": 0.39, "isotope": "17O", "quadrupole_coupling_size_MHz": 4.39, "highest_NQR_line_MHz": 1.28}}}, "structure": {"cell": {"a": 5.32, "b": 6.918, "c": 9.237, "alpha": 91.86, "beta": 94.63, "gamma": 91.11}, "sites": [["Na", "2i", 0.2239, 0.243, 0.4074], ["Na", "2i", 0.2408, 0.0059, 0.7199], ["Na", "2i", 0.2538, 0.8498, 0.1016], ["Gd", "2i", 0.2704, 0.5228, 0.7843], ["P", "2i", 0.2372, 0.2899, 0.064], ["P", "2i", 0.2718, 0.7276, 0.4163], ["O", "2i", 0.005, 0.2321, 0.143], ["O", "2i", 0.0976, 0.558, 0.3574], ["O", "2i", 0.1668, 0.9196, 0.3659], ["O", "2i", 0.1942, 0.2287, 0.9017], ["O", "2i", 0.288, 0.5105, 0.0719], ["O", "2i", 0.3039, 0.7248, 0.5848], ["O", "2i", 0.461, 0.2958, 0.6396], ["O", "2i", 0.4723, 0.191, 0.1332]], "relaxed_in": "r²SCAN", "starting_structure": "a guess, made by putting other elements into another crystal's structure, and relaxing or resizing it with learned potentials"}, "ground_state": {"method": "r²SCAN", "program": "dft", "energy_above_hull_meV_per_atom": 0, "magnetic_order": "ferromagnetic", "kind_of_order_is_decided_in_this_method": false}, "notes_on_the_results": {"notes": ["Where the asymmetry is near 1, Vzz's sign and axis say little.", "The remaining notes are on the crystal's structure and ground state.", "The crystal's relaxation began in space group P1 with 28 atoms in the primitive cell, and ended within 0.03 Å of the higher symmetry of space group P-1.", "The magnetic order is undecided, since the lowest states are too close to rank with confidence."]}, "run_times": {"this_property": ["r²SCAN single point with electric field gradients (28 atoms, 112 k-points, spin-polarised): 70 s on 16 vCPUs (AMD EPYC)."]}}